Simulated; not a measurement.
{"formula": "YRuBN", "space_group": "P4/nmm", "property": "optical response and colour of a metal", "method": {"name": "r²SCAN", "program": "dft", "known_error": "In our tests on 21 metals, its reflectance near 633 nm missed the measured one by 4 percentage points in the median, but by 19 to 28 in copper, TiN and AuAl₂, and in an earlier test by 38 in VN."}, "notes": ["The spectrum is that of independent particles, without local fields or spin–orbit coupling. The free electrons' damping isn't calculated, but taken as 0.1 eV. The transitions between bands are smeared by 0.1 eV, and their lifetimes, which would smooth peaks and dips, are left out.", "A reflectance is a flat surface's at normal incidence, and the colour is that of its mirror reflection in daylight. They and ε are means over polarisations. The film is free-standing and has that mean ε, and the sunlight is AM1.5G. The sphere is far smaller than the wavelength, and a value for a range is a mean over photon energy. The dip is the lowest clear local minimum from 390 to 750 nm, and its place is only rough.", "The lowest plasmon is taken as the first energy at which ε₁ rises through zero with an ε₂ under 2, or under 5 if that zero is sharp. The strongest peak of energy loss can lie far higher. Over 8 eV ε₁ often grazes zero, so the plasmon can be many eV wide, and another zero could have counted. Its energy hasn't been tested against measurement."], "values": {"unscreened_plasma_energy_of_free_electrons_eV": 4.81, "least_unscreened_plasma_energy_over_polarisations_eV": 2.12, "polarisation_of_plasmon_and_onset": "across c", "lowest_plasmon_eV": 16.93, "interband_onset_eV": null, "reflectance_percent": {"450 nm": 40, "550 nm": 46, "633 nm": 53, "650 nm": 54}, "permittivity_at_633_nm": {"ε1": 0.53, "ε2": 9.1}, "dip_in_reflectance": {"wavelength_nm": 480, "reflectance_percent": 38}, "interband_ε2": {"0.5 eV": 47, "0.75 eV": 30, "1 eV": 17, "1.25 eV": 15, "1.5 eV": 15, "2 eV": 8.8, "3 eV": 10, "5 eV": 6.1}, "colour_CIELAB": {"L*": 74, "a*": 4, "b*": 7, "C*": 8}, "sunlight_absorbed_by_an_opaque_piece_percent": 43, "daylight_through_a_10_nm_film_percent": 43, "width_of_hyperbolic_range_eV": 0.69, "absorption_of_a_small_sphere_in_water_um2_per_um3": {"400 to 700 nm": 23, "700 to 1350 nm": 5.0}, "mean_interband_ε2_from_800_to_2500_nm": 24}, "structure": {"origin_choice": 2, "cell": {"a": 3.61, "c": 7.735}, "sites": [["Y", "2c", 0.25, 0.25, 0.3393], ["Ru", "2a", 0.75, 0.25, 0], ["B", "2c", 0.25, 0.25, 0.8306], ["N", "2c", 0.25, 0.25, 0.6386]], "relaxed_in": "r²SCAN", "starting_structure": "a calculated one from the Alexandria database"}, "ground_state": {"method": "r²SCAN", "program": "dft", "energy_above_hull_meV_per_atom": 47, "magnetic_order": "none"}, "notes_on_the_results": {"notes": ["The free electrons' plasma energy is 4.81 eV (5.7 across c and 2.1 along c). The plasmon is given for light polarised across c, where the crystal conducts best. That polarisation's ε₁ first rises through zero at 2.53 eV, but with an ε₂ of 6.5 that is too damped to count as a plasmon. The lowest zero that is sharp, or has little loss, is the plasmon at 16.93 eV.", "Up to 8 eV, the mean ε₂ of the transitions between bands has local peaks of 12 at 2.8 eV and 7.4 at 6.2 eV. For light polarised across c, the ε₂ of the transitions between bands is already over 1 at 0.3 eV, the lowest energy that is looked at, so no onset is given. A clear window, in which it stays under 1 just above the plasmon, is looked for only where the plasmon lies under 5 eV.", "At 633 nm, by axis, ε is −5.9 + 8.0i across c and 13 + 11i along c. Depending on the polarisation, it reflects 59% across c and 40% along c, a contrast of 18 points by the unrounded values.", "Between 0.5 and 5 eV, a small sphere of it in water absorbs with its most prominent peak at 2.31 eV, where its cross-section for each volume is 26 μm² per μm³ and ε is −2.3 + 6.7i for the polarisation that absorbs most. By 5 eV that cross-section has risen further, to 49. The sphere's plasmon needs ε₁ near −3.5 and a small ε₂.", "From 0.62 eV to 1.31 eV the crystal is hyperbolic: ε₁ is negative for one polarisation and positive for another, and in both larger in size than ε₂. The loss matters least at 0.76 eV, where ε is −71 + 45i across c and 17 + 11i along c. Its lower end is set by the negative ε₁, and just beyond it ε is −81 + 81i across c. Its upper end is set by the negative ε₁, and just beyond it ε is −17 + 18i across c."]}, "run_times": {"this_property": ["r²SCAN single point with independent-particle optics (8 atoms, 576 k-points, 89 bands, k·p interpolation between the k-points): 59 s on 4 vCPUs (AMD EPYC)."]}}